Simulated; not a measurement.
{"step": "HCHO* → CH2* + O*", "face": "C49-TiSi₂(021)", "about": "Part of a network of reactions for the thermal atomic layer deposition of TiSi2 on itself. The slab was cut from the crystal at rev-vdW-DF2's lattice (a = 3.537, b = 13.585, c = 3.572 Å), and is 8.6 Å thick, with its lowest 56% of atoms held and Si outermost. In rev-vdW-DF2 it had the lowest surface energy, by only 0.1%, of 34 endings of 9 low-index faces that aren't polar, each in its smallest cell, at chemical potentials midway between those of the film's equilibria with its two neighbouring solids. In rev-vdW-DF2's tests of this slab with Cl, CO and an adatom, a finer k-mesh than the energies' moved an energy of adsorption by up to 0.010 eV (0.7%), a wider cell (where the site was the same) by 0.01 eV (0.8%), and more held layers by 0.04 eV (3.3%), where the percentages are of those energies' mean size. By rev-vdW-DF2's static energies this ending would take up more Si even at the film's Si-poor limit, so a lone fragment here binds to a face that would probably be partly covered. The solid TiSi2 of a cycle's reactions is the usual form, against which this one's static energy is -0.015 eV an atom in rev-vdW-DF2. The film is taken to be this form of the crystal, though it may grow in another, or be amorphous.", "method": "Plane-wave PAW DFT in our DFT code. rev-vdW-DF2 made the structures and vibrations, from starts that learned potentials proposed, and r²SCAN+rVV10, optB88-vdW and RPBE are single points on those structures. optB88-vdW is close kin to rev-vdW-DF2, so their agreement shows little, and RPBE has no dispersion, so it binds large fragments too weakly. A star marks what is adsorbed. Each fragment is alone in its cell on a clean face, where a film that grows is crowded and rough. Energies are electronic, with no zero-point energy unless they say so. The slab is Ti30Si60, with its lowest 50 atoms held, in a cell of 1.36 nm² by 25 Å, with a dipole correction. Its k-mesh is 2×2 shifted for structures and 3×3 for energies, which are extrapolated from a Gaussian smearing of 0.2 eV. Each energy had a search for lower electronic states. rev-vdW-DF2's also tested for a magnet, and the other methods have spin only where it found one. Wavenumbers are with the slab held still, so by the reduced mass the stretch of a bond to one of its atoms is too low, by up to about half where that atom is much the lighter. Reactants and products are each at their lowest found, and apart, from runs that aren't among those timed here. Free molecules and solids were relaxed in rev-vdW-DF2 too, in cells and meshes of their own, and each method has one cutoff for them and the slab. Atoms count as bonded within 1.22 times the sum of their covalent radii plus 0.1 Å, and hollows of different stacking aren't told apart.", "search": "The learned potential PET-MAD began 18 scans and 40 guesses with the bonds half made, and refined the lowest, which it also tried at 24 other places. Another learned potential climbed from 32 copies of the lowest tops. DFT tried 3 of the lowest paths, and a lower one may exist. Moves between sites and conformers are taken to be faster than the step. One calculator jumped between all these structures, which is the likely cause of any warning on its trajectory's energy.", "known_errors": ["Against 15 barriers of small molecules on Ru, Rh, Ir and NiAl, derived from measurements (three are those of functionals that match molecular beams, one of them RPBE), the mean absolute error was 0.41 eV (46% of the mean size) in rev-vdW-DF2, 0.50 (55%) in r²SCAN+rVV10, 0.35 (39%) in optB88-vdW and 0.16 (18%) in RPBE. On average rev-vdW-DF2 put the 7 from the gas 0.56 eV (77%) too low, the 5 splittings on the surface 0.29 eV (31%) too low and the 3 recombinations 0.28 eV (22%) too high. In rev-vdW-DF2, 29 differences between them of over 0.2 eV (0.87 on average) were 58% off, and 86% had the right sign. So rev-vdW-DF2 missed our pass mark (0.2 eV and 25%, with differences under 50% off and 85% right in sign). RPBE met it. Trends between faces are barely tested. No measured case had a halogen, a precursor or a large ligand, or was on Mo or a silicide.", "A random 162 steps were searched again on PET-MAD alone, about three times as hard and from another seed. In rev-vdW-DF2 its top was over 0.1 eV lower (about 14% of a typical barrier) in 24, and that much higher in 11. Only 10 of the lower ones were converged saddles that lead to the products, and those were at most 0.5 eV lower.", "As a test of the program alone, VASP made r²SCAN+rVV10 single points on the same structures for 1099 steps of smaller fragments without spin. Its barriers differed from our DFT code's by a mean 0.004 eV (0.6% of their mean size), and by at most 0.03."], "outcome": "The top is a saddle that was converged on DFT's forces, with a negative curvature along its mode. DFT relaxations from its two sides gave the structures before and after it. Those could stop at 0.05 eV/Å, so either may be a shelf and no true minimum.", "top_above_the_reactants_eV": {"rev-vdW-DF2": 0.56, "r²SCAN+rVV10": 0.67, "optB88-vdW": 0.58, "RPBE": 0.67, "range": "0.11 eV, 18% of their mean size (0.11 eV without RPBE)"}, "top_above_the_free_molecule_eV": {"rev-vdW-DF2": -1.35, "r²SCAN+rVV10": -1.44, "optB88-vdW": -1.37, "RPBE": -0.46, "range": "0.98 eV, 85% of their mean size (0.09 eV without RPBE)", "signs": "agree"}, "reaction_energy_eV": {"rev-vdW-DF2": -1.16, "r²SCAN+rVV10": -1.17, "optB88-vdW": -1.19, "RPBE": -1.12, "range": "0.07 eV, 6% of their mean size (0.03 eV without RPBE)", "signs": "agree"}, "rates": {"about": "By transition-state theory, at kT/h over the highest in free energy of the top and the two sides, with no tunnelling, diffusion or count of equivalent paths. Where two fragments meet, a constant is per site, and is to be multiplied by both coverages. The adsorbate's atoms vibrate harmonically on a rigid slab, with imaginary modes and those under 50 cm⁻¹ raised to that, which understates the entropy of what is loosely bound.", "°C": [200, 300, 400], "forward": {"rev-vdW-DF2_zero_point_change_to_the_top_eV": -0.08, "rev-vdW-DF2_prefactor_over_the_top_at_300_°C_per_s": "1.2e+13", "log10_rate_constant_per_s": {"rev-vdW-DF2": [7.8, 8.8, 9.5], "r²SCAN+rVV10": [6.7, 7.9, 8.7], "optB88-vdW": [7.7, 8.7, 9.4], "RPBE": [6.7, 7.9, 8.7], "range": [1.1, 0.9, 0.8], "range_without_RPBE": [1.1, 0.9, 0.8]}}, "backward": {"rev-vdW-DF2_zero_point_change_to_the_top_eV": 0.0, "rev-vdW-DF2_prefactor_over_the_top_at_300_°C_per_s": "7.6e+12", "log10_rate_constant_per_s": {"rev-vdW-DF2": [-5.6, -2.3, -0.1], "r²SCAN+rVV10": [-6.8, -3.4, -0.9], "optB88-vdW": [-6.0, -2.7, -0.4], "RPBE": [-6.2, -2.9, -0.5], "range": [1.2, 1.1, 0.8], "range_without_RPBE": [1.2, 1.1, 0.8]}}, "from_the_gas": {"about": "Of an ideal gas that is trapped at every collision, and then either leaves or takes this step, on 15 sites a nm².", "collisions_per_site_and_s_at_10_Pa": [15000.0, 13000.0, 12000.0], "log10_chance_per_collision": {"rev-vdW-DF2": [0.0, 0.0, 0.0], "r²SCAN+rVV10": [0.0, 0.0, 0.0], "optB88-vdW": [0.0, 0.0, 0.0], "RPBE": [-0.2, -0.6, -1.0], "range": [0.2, 0.6, 1.0], "range_without_RPBE": [0.0, 0.0, 0.0]}}}, "in_rev-vdW-DF2": {"apart": {"HCHO*": "C to 1 Si; O to 2 Ti", "CH2*": "C to 1 Si and 1 Ti", "O*": "O to 1 Si and 2 Ti"}, "along_the_path": {"before": {"eV_against_the_top_on_the_structures_mesh": -0.1, "parting_C1–O4_Å": 1.48, "bonded": "C to 1 Si and 1 Ti; O to 1 Si and 2 Ti"}, "top": {"eV_against_the_top_on_the_structures_mesh": 0.0, "parting_C1–O4_Å": 1.72, "bonded": "C to 1 Si and 1 Ti; O to 1 Si and 2 Ti"}, "after": {"eV_against_the_top_on_the_structures_mesh": -1.58, "parting_C1–O4_Å": 2.76, "bonded": "C to 1 Si and 1 Ti; O to 1 Si and 2 Ti"}}, "at_the_top": {"bonds_to_the_slab_Å": {"C1–Si(s)": [1.97], "C1–Ti(s)": [2.45], "O4–Si(s)": [1.81], "O4–Ti(s)": [2.13, 2.31]}, "own_bonds_Å": {"C1–H2": 1.1, "C1–H3": 1.1, "C1–O4": 1.72}, "bader_charge_e": -1.57, "bader_charges_e": {"C1": -0.5, "H2": 0.08, "H3": 0.1, "O4": -1.24}, "work_function_eV": {"clean": 4.95, "with_it": 4.64}, "d_band_centre_of_the_bonded_atoms_when_clean_eV": 1.01, "largest_move_of_a_slab_atom_Å": 0.33, "wavenumbers_cm-1": "493i 195 241 302 387 485 602 988 1081 1298 2981 3062", "structure_Å": "C1 0.00 0.00 0.94; H2 -0.26 0.89 1.53; H3 0.29 -0.84 1.58; O4 1.59 0.34 0.38; Ti(s) 0.39 1.25 -1.13; Si(s) -1.28 -0.72 -0.37; Ti(s) 2.89 -0.98 -1.01; Si(s) 2.80 1.68 0.18"}}, "notes": ["No barrier was sought between the gas and its adsorbed state."], "notes_on_the_results": {"doubts": ["HCHO* moves an atom of the slab by 1.04 Å, so it doesn't simply lie on the face as that was cut."]}, "run_times": ["a search for a fragment's poses with the learned potential PET-MAD (94 atoms): 217 s on 16 vCPUs (AMD EPYC).", "a search for a step's saddles with the learned potential PET-MAD (94 atoms): 1,146 s on 16 vCPUs (AMD EPYC).", "rev-vdW-DF2 search for a saddle and its ends in our DFT code, with the learned potential PET-MAD choosing the steps (94 atoms): 556 s on 16 vCPUs (AMD EPYC).", "rev-vdW-DF2 relaxation of a slab in our DFT code (90 atoms): 52 s on 16 vCPUs (Intel Xeon).", "rev-vdW-DF2 single point on a slab in our DFT code, with a search for lower electronic states, 3 runs (90 to 94 atoms): 31 to 660 s each on 16 vCPUs (AMD EPYC, Intel Xeon).", "r²SCAN+rVV10 single point on a slab in our DFT code, with a search for lower electronic states, 2 runs (90 to 94 atoms): 119 to 281 s each on 16 vCPUs (AMD EPYC, Intel Xeon).", "optB88-vdW single point on a slab in our DFT code, with a search for lower electronic states, 2 runs (90 to 94 atoms): 33 to 72 s each on 16 vCPUs (AMD EPYC, Intel Xeon).", "RPBE single point on a slab in our DFT code, with a search for lower electronic states, 2 runs (90 to 94 atoms): 44 to 45 s each on 16 vCPUs (AMD EPYC).", "searches for saddles and their ends with a learned potential, and not DFT (94 atoms): 14 s on one shared H100.", "rev-vdW-DF2 force constants of an adsorbate by finite differences in our DFT code (94 atoms): 1,196 s on 16 vCPUs (Intel Xeon)."]}